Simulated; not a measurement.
{"formula": "HfTiCAs", "space_group": "P-6m2", "property": "optical response and colour of a metal", "method": {"name": "r²SCAN", "program": "dft", "known_error": "In our tests on 21 metals, its reflectance near 633 nm missed the measured one by 4 percentage points in the median, but by 19 to 28 in copper, TiN and AuAl₂, and in an earlier test by 38 in VN."}, "notes": ["The spectrum is that of independent particles, without local fields or spin–orbit coupling. The free electrons' damping isn't calculated, but taken as 0.1 eV. The transitions between bands are smeared by 0.1 eV, and their lifetimes, which would smooth peaks and dips, are left out.", "A reflectance is a flat surface's at normal incidence, and the colour is that of its mirror reflection in daylight. They and ε are means over polarisations. The film is free-standing and has that mean ε, and the sunlight is AM1.5G. The sphere is far smaller than the wavelength, and a value for a range is a mean over photon energy. The dip is the lowest clear local minimum from 390 to 750 nm, and its place is only rough.", "The lowest plasmon is taken as the first energy at which ε₁ rises through zero with an ε₂ under 2, or under 5 if that zero is sharp. The strongest peak of energy loss can lie far higher. Over 8 eV ε₁ often grazes zero, so the plasmon can be many eV wide, and another zero could have counted. Its energy hasn't been tested against measurement."], "structure": {"cell": {"a": 3.345, "c": 12.053}, "sites": [["Hf", "2g", 0, 0, 0.3417], ["Ti", "2h", "1/3", "2/3", 0.1452], ["C", "2i", "2/3", "1/3", 0.24], ["As", "1a", 0, 0, 0], ["As", "1d", "1/3", "2/3", 0.5]], "relaxed_in": "r²SCAN", "starting_structure": "a calculated one from the Open Quantum Materials Database"}, "values": {"unscreened_plasma_energy_of_free_electrons_eV": 4.06, "least_unscreened_plasma_energy_over_polarisations_eV": 2.82, "polarisation_of_plasmon_and_onset": "across c", "lowest_plasmon_eV": 20.39, "interband_onset_eV": null, "reflectance_percent": {"450 nm": 42, "550 nm": 41, "633 nm": 42, "650 nm": 43}, "permittivity_at_633_nm": {"ε1": 6.5, "ε2": 14}, "dip_in_reflectance": {"wavelength_nm": 570, "reflectance_percent": 41}, "interband_ε2": {"0.5 eV": 30, "0.75 eV": 16, "1 eV": 12, "1.25 eV": 13, "1.5 eV": 15, "2 eV": 14, "3 eV": 14, "5 eV": 11}, "colour_CIELAB": {"L*": 71, "a*": -1, "b*": 0, "C*": 1}, "sunlight_absorbed_by_an_opaque_piece_percent": 51, "daylight_through_a_10_nm_film_percent": 30, "width_of_hyperbolic_range_eV": 0.03, "absorption_of_a_small_sphere_in_water_um2_per_um3": {"400 to 700 nm": 12, "700 to 1350 nm": 7.4}, "mean_interband_ε2_from_800_to_2500_nm": 16}, "ground_state": {"method": "r²SCAN", "program": "dft", "energy_above_hull_meV_per_atom": 48, "magnetic_order": "none"}, "notes_on_the_results": {"notes": ["The free electrons' plasma energy is 4.06 eV (4.6 across c and 2.8 along c). The plasmon is given for light polarised across c, where the crystal conducts best. That polarisation's ε₁ first rises through zero at 1.32 eV, but with an ε₂ of 12 that is too damped to count as a plasmon. The lowest zero that is sharp, or has little loss, is the plasmon at 20.39 eV.", "Up to 8 eV, the mean ε₂ of the transitions between bands has local peaks of 16 at 3.4 eV and 8.6 at 6.9 eV. For light polarised across c, the ε₂ of the transitions between bands is already over 1 at 0.3 eV, the lowest energy that is looked at, so no onset is given. A clear window, in which it stays under 1 just above the plasmon, is looked for only where the plasmon lies under 5 eV.", "At 633 nm, depending on the polarisation, it reflects 40% across c and 48% along c, a contrast of 8 points.", "The absorption of a small sphere of it in water has no strong, clear peak between 0.5 and 5 eV, but rises to 47 μm² per μm³ by 5 eV. The sphere's plasmon needs ε₁ near −3.5 and a small ε₂.", "From 0.68 eV to 1.31 eV, ε₁ is negative for one polarisation and positive for another, and that is the widest of several such stretches. But to count as hyperbolic it has to be larger in size than ε₂ in both, and no such range is 0.05 eV wide. Within that stretch it comes nearest at 0.92 eV, where ε is −16 + 15i across c and 13 + 12i along c."]}, "run_times": {"this_property": ["r²SCAN single point with independent-particle optics (8 atoms, 676 k-points, 115 bands, k·p interpolation between the k-points): 1.9 min on 4 vCPUs (Intel Xeon)."]}}